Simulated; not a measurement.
{"formula": "C4H8ClN3O", "space_group": "P2_1/c", "property": "electric field gradients and quadrupole couplings", "method": {"name": "r²SCAN+rVV10", "program": "dft", "known_error": "In our tests on 74 crystals, 83 quadrupole couplings of various elements lay typically 10% from the measured ones, and within 25% four times in five, though small ones can be far off."}, "notes": ["The gradients are for atoms at rest. Vzz is the tensor's principal value of largest size. A coupling is the size of eQVzz/h, for the isotope's tabulated quadrupole moment Q (Stone, IAEA, INDC(NDS)-0833, 2021). A site's number counts its element's sites in the structure's order.", "Our tests had no ²H, and no ¹⁴N in a molecule. Where water or a CH₃, NH₃ or NH₄ group turns, a measured coupling is an average, and can be far smaller.", "The remaining notes are on the crystal's structure and ground state.", "In a crystal of molecules, the gap in r²SCAN+rVV10 was typically 35 to 45% narrower than by G₀W₀ in our tests."], "caution": "Some of these results are doubtful; see the notes after them.", "values": {"sites": {"C1": {"Vzz_1e21_V_per_m2": 3.13, "asymmetry": 0.31}, "C2": {"Vzz_1e21_V_per_m2": 3.56, "asymmetry": 0.75}, "C3": {"Vzz_1e21_V_per_m2": 3.75, "asymmetry": 0.12}, "C4": {"Vzz_1e21_V_per_m2": 2.09, "asymmetry": 0.47}, "H1": {"Vzz_1e21_V_per_m2": 2.51, "asymmetry": 0.08, "isotope": "2H", "quadrupole_coupling_size_MHz": 0.173, "highest_NQR_line_MHz": 0.134}, "H2": {"Vzz_1e21_V_per_m2": 2.81, "asymmetry": 0.07, "isotope": "2H", "quadrupole_coupling_size_MHz": 0.194, "highest_NQR_line_MHz": 0.149}, "H3": {"Vzz_1e21_V_per_m2": 2.69, "asymmetry": 0.09, "isotope": "2H", "quadrupole_coupling_size_MHz": 0.186, "highest_NQR_line_MHz": 0.143}, "H4": {"Vzz_1e21_V_per_m2": 2.68, "asymmetry": 0.09, "isotope": "2H", "quadrupole_coupling_size_MHz": 0.185, "highest_NQR_line_MHz": 0.143}, "H5": {"Vzz_1e21_V_per_m2": 2.61, "asymmetry": 0.06, "isotope": "2H", "quadrupole_coupling_size_MHz": 0.18, "highest_NQR_line_MHz": 0.138}, "H6": {"Vzz_1e21_V_per_m2": 2.83, "asymmetry": 0.17, "isotope": "2H", "quadrupole_coupling_size_MHz": 0.196, "highest_NQR_line_MHz": 0.155}, "H7": {"Vzz_1e21_V_per_m2": 3.05, "asymmetry": 0.19, "isotope": "2H", "quadrupole_coupling_size_MHz": 0.211, "highest_NQR_line_MHz": 0.168}, "H8": {"Vzz_1e21_V_per_m2": 2.91, "asymmetry": 0.2, "isotope": "2H", "quadrupole_coupling_size_MHz": 0.201, "highest_NQR_line_MHz": 0.161}, "O": {"Vzz_1e21_V_per_m2": -15.2, "asymmetry": 0.04, "isotope": "17O", "quadrupole_coupling_size_MHz": 9.41, "highest_NQR_line_MHz": 2.82}, "N1": {"Vzz_1e21_V_per_m2": -9.33, "asymmetry": 0.1, "isotope": "14N", "quadrupole_coupling_size_MHz": 4.61, "highest_NQR_line_MHz": 3.58}, "N2": {"Vzz_1e21_V_per_m2": -6.89, "asymmetry": 0.39, "isotope": "14N", "quadrupole_coupling_size_MHz": 3.41, "highest_NQR_line_MHz": 2.89}, "N3": {"Vzz_1e21_V_per_m2": -6.87, "asymmetry": 0.51, "isotope": "14N", "quadrupole_coupling_size_MHz": 3.4, "highest_NQR_line_MHz": 2.98}, "Cl": {"Vzz_1e21_V_per_m2": -2.77, "asymmetry": 0.96, "Vzz_axis": "at 88° to the line to its nearest atom, an H", "isotope": "35Cl", "quadrupole_coupling_size_MHz": 5.47, "highest_NQR_line_MHz": 3.13}}}, "structure": {"cell": {"a": 8.387, "b": 7.698, "c": 12.09, "beta": 125.07}, "sites": [["C", "4e", 0.0955, 0.2415, 0.1968], ["C", "4e", 0.1567, 0.0729, 0.1683], ["C", "4e", 0.1744, 0.5531, 0.1823], ["C", "4e", 0.2812, 0.2049, 0.6184], ["H", "4e", 0.0633, 0.7503, 0.36], ["H", "4e", 0.0256, 0.5921, 0.1419], ["H", "4e", 0.1596, 0.2543, 0.3048], ["H", "4e", 0.2264, 0.6323, 0.1346], ["H", "4e", 0.2653, 0.576, 0.2915], ["H", "4e", 0.3278, 0.0285, 0.0925], ["H", "4e", 0.3868, -0.0071, 0.5783], ["H", "4e", 0.4549, 0.1947, 0.5506], ["O", "4e", 0.1159, 0.5732, 0.6805], ["N", "4e", 0.1749, 0.1293, 0.6541], ["N", "4e", 0.2694, 0.1185, 0.1229], ["N", "4e", 0.3813, 0.1256, 0.5807], ["Cl", "4e", 0.4179, 0.7108, 0.5482]], "relaxed_in": "r²SCAN+rVV10", "starting_structure": "a measured one from the Crystallography Open Database"}, "ground_state": {"method": "r²SCAN+rVV10", "program": "dft", "energy_above_hull_meV_per_atom": 140, "magnetic_order": "none"}, "notes_on_the_results": {"notes": ["By Löwdin's projections, Cl's p orbital along the axis of Vzz holds 1.94 electrons, and the two across it 1.88 each on average. These counts move charge from anions to cations, so they compare only between sites with like neighbours, and to about 0.03 electron. In our tests an imbalance of under 0.2 electron followed the gradient poorly.", "Where the asymmetry is near 1, Vzz's sign and axis say little."]}, "run_times": {"this_property": ["r²SCAN+rVV10 single point with electric field gradients (68 atoms, 60 k-points): 16 s on 16 vCPUs (AMD EPYC).", "r²SCAN+rVV10 single point (68 atoms, 60 k-points): 29 s on 16 vCPUs (AMD EPYC).", "Together these used 12 vCPU-minutes."]}}